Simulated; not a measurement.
{"formula": "ScPt3", "space_group": "Pm-3m", "property": "phonon spectrum", "method": {"name": "harmonic phonons by finite displacements in r²SCAN", "program": "The DFT code for the forces and phonopy 4.13 for the interpolation, with our own scripts for the force constants and sums", "known_error": "In our tests on crystals that r²SCAN makes metals without moments, the entropy at 298 K was typically 2% from the measured one and at worst 13% too low (13 crystals), the highest optical frequency at Γ, without any longitudinal shift, typically 4% and at worst 14% (14), and the zone's boundary wasn't tested."}, "notes": ["The force constants are from frozen waves at 5 distinct wavevectors, on a superlattice that is at least 11 Å across.", "The electrons are smeared by 0.15 eV, which weakens any anomaly that comes from the Fermi surface.", "The sums over the modes are given whether or not the crystal survives to each temperature, and leave out anharmonicity, thermal expansion and the electrons' part.", "The k-points can move a metal's low modes far: in our tests a denser mesh raised one by half in one metal, and made a large imaginary one real in another.", "An instability that the Fermi surface causes between the calculated wavevectors could be missed, as could a weak one to a uniform strain.", "The Debye temperature is that of a Debye spectrum with the same mean frequency, and can lie far from the usual one, which rests on the sound waves.", "The dispersion's lines are in the reciprocal axes of the conventional cell, and run from Γ up to the wave that doubles the primitive cell. A point with * is interpolated, which is least sure for the lowest branches, and can make a real mode imaginary.", "The values leave out spin–orbit coupling."], "values": {"has_imaginary_modes": false, "highest_frequency_cm-1": 267, "optical_frequencies_at_gamma_cm-1": [120, 120, 120, 157, 157, 157, 227, 227, 227], "frequencies_at_zone_boundary_cm-1": {"R": [87, 87, 87, 103, 103, 113, 113, 113, 192, 230, 230, 230], "X": [89, 89, 98, 98, 108, 128, 140, 159, 159, 228, 228, 267], "M": [96, 99, 99, 104, 105, 105, 131, 155, 171, 235, 244, 244]}, "dispersion_cm-1": {"(ζ, 0, 0)": {"ζ = 0": [0, 0, 0, 120, 120, 120, 157, 157, 157, 227, 227, 227], "ζ = 1/8*": [28, 28, 45, 118, 119, 119, 157, 157, 158, 227, 227, 233], "ζ = 1/4*": [53, 53, 83, 114, 116, 116, 156, 158, 158, 227, 227, 246], "ζ = 3/8*": [74, 74, 108, 108, 110, 112, 149, 159, 159, 228, 228, 261], "ζ = 1/2": [89, 89, 98, 98, 108, 128, 140, 159, 159, 228, 228, 267]}, "(ζ, ζ, 0)": {"ζ = 0": [0, 0, 0, 120, 120, 120, 157, 157, 157, 227, 227, 227], "ζ = 1/8*": [31, 39, 65, 116, 119, 120, 153, 157, 162, 227, 230, 234], "ζ = 1/4*": [59, 70, 107, 108, 115, 123, 139, 153, 168, 229, 237, 245], "ζ = 3/8*": [82, 93, 99, 106, 109, 121, 141, 146, 169, 233, 243, 247], "ζ = 1/2": [96, 99, 99, 104, 105, 105, 131, 155, 171, 235, 244, 244]}, "(ζ, ζ, ζ)": {"ζ = 0": [0, 0, 0, 120, 120, 120, 157, 157, 157, 227, 227, 227], "ζ = 1/8*": [40, 40, 79, 114, 120, 120, 152, 152, 166, 230, 230, 236], "ζ = 1/4": [72, 72, 102, 118, 118, 125, 136, 136, 176, 233, 233, 247], "ζ = 3/8*": [88, 88, 91, 110, 110, 117, 117, 127, 186, 231, 231, 239], "ζ = 1/2": [87, 87, 87, 103, 103, 113, 113, 113, 192, 230, 230, 230]}}, "density_of_states": {"bin_width_cm-1": 20, "percent_of_modes": [0, 0, 2, 5, 15, 23, 12, 9, 7, 1, 0, 17, 8, 0]}, "mean_frequency_cm-1": 147, "mean_frequency_by_element_cm-1": {"Sc": 229, "Pt": 119}, "debye_temperature_of_the_mean_frequency_K": 281, "widest_gap_cm-1": 35, "branch_groups": [{"branches": 9, "range_cm-1": [0, 192], "kinetic_energy_percent": {"Pt": 98}}, {"branches": 3, "range_cm-1": [227, 267], "kinetic_energy_percent": {"Sc": 93}}], "zero_point_energy_meV_per_atom": 27.3, "vibrational_free_energy_meV_per_atom": {"50 K": 27, "100 K": 22, "200 K": 1, "298 K": -31, "600 K": -174, "1000 K": -423}, "vibrational_entropy_J_per_K_mol_atoms": {"50 K": 3.8, "100 K": 12.9, "200 K": 26.9, "298 K": 36.2, "600 K": 53.2, "1000 K": 65.9}, "isochoric_heat_capacity_J_per_K_mol_atoms": {"50 K": 8.6, "100 K": 17.3, "200 K": 22.5, "298 K": 23.8, "600 K": 24.6, "1000 K": 24.8}, "isochoric_specific_heat_at_298_K_J_per_g_K": 0.151, "mean_on_site_force_constant_N_per_m": {"Sc": 142, "Pt": 179}, "rms_displacement_along_one_axis_at_298_K_Å": {"Sc": 0.067, "Pt": 0.061}, "rms_displacement_along_one_axis_at_0_K_Å": {"Sc": 0.042, "Pt": 0.028}}, "structure": {"cell": {"a": 3.978}, "sites": [["Sc", "1a", 0, 0, 0], ["Pt", "3c", 0, 0.5, 0.5]], "relaxed_in": "r²SCAN", "starting_structure": "a measured one from the Crystallography Open Database"}, "ground_state": {"method": "r²SCAN", "program": "dft", "energy_above_hull_meV_per_atom": 0, "magnetic_order": "none"}, "notes_on_the_results": {"notes": ["The zone's boundary is listed only where a wave doubles the cell. The softest mode there has 100% of its kinetic energy on Pt. Pt moves furthest."]}, "run_times": {"this_property": ["r²SCAN single point (4 atoms, 2,000 k-points): 6 s on 4 vCPUs (AMD EPYC).", "r²SCAN single point, 8 runs: from 14 s (8 atoms, 10×10×10 k-mesh) to 71 s (16 atoms, 500 k-points) on 16 vCPUs (AMD EPYC), summing to 4.6 min.", "phonopy, phonon spectrum and thermal properties from given force constants (4 atoms): 3 s on 4 vCPUs (Intel Xeon).", "phonopy, phonon density of states from given force constants (4 atoms): 1 s on 4 vCPUs (Intel Xeon).", "phonopy, phonon dispersion from given force constants (4 atoms): 2 s on 4 vCPUs (AMD EPYC).", "Together these used 75 vCPU-minutes."]}}